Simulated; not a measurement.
{"formula": "RhVO4", "space_group": "I4_1md", "property": "Pockels effect", "method": {"name": "r²SCAN perturbation theory for χ⁽²⁾, the Raman tensors, the Born charges and the vibrations at Γ, in a clamped cell at 0 K and at low optical frequency", "program": "The DFT code, with our own scripts for combining those by Veithen, Gonze and Ghosez's formula", "known_error": "The error of these figures isn't known, since our tests against measurement counted no such run."}, "caution": "Some of these results are doubtful; see the notes after them.", "structure": {"cell": {"a": 6.483, "c": 5.781}, "sites": [["Rh", "4a", 0, 0, 0], ["V", "4a", 0, 0, 0.5186], ["O", "8b", 0, 0.3096, 0.5218], ["O", "8b", 0, 0.299, 0.9826]], "relaxed_in": "r²SCAN", "starting_structure": "a calculated one from the Alexandria database"}, "values": {"largest_r_pm_per_V": null, "largest_n3r_pm_per_V": null, "largest_n3r_over_the_permittivity_along_the_field_pm_per_V": null}, "ground_state": {"method": "r²SCAN", "program": "dft", "energy_above_hull_meV_per_atom": 24, "magnetic_order": "none"}, "notes_on_the_results": {"notes": ["This run failed a check, so its figures are only in these notes, as calculated, and aren't given as values. In r²SCAN the least direct gap is only 0.40 eV, under our limit of 0.7 eV, below which a response of third order depends strongly on the gap, and may not be converged.", "No r is given. A vibration at Γ is imaginary, at 148i cm⁻¹, so in r²SCAN the crystal would distort, unless zero-point motion or heat holds it. The ions' response is given only at a minimum. That vibration's kinetic energy is 65% V, 20% O and 15% Rh. Moving the atoms along the vibration at 148i cm⁻¹ would lower the space group to Cc or Cm, or further, depending on how its components are combined.", "The electrons' response keeps r²SCAN's own gap, which is about 0.5 eV on its k-mesh, though a mesh can miss the band edges. Their part of r doesn't rest on the vibrations, and in its own best directions reaches 3.63 pm/V. Their refractive index at low frequency is 3.865 for light polarised across c and 4.106 along it.", "The remaining notes are on the crystal's structure and ground state.", "The crystal lies 24 meV per atom above another structure of this formula, one from our own calculations in space group Cmcm.", "In r²SCAN, a gap as narrow as this crystal's is often half the real one, or less."]}, "run_times": {"this_property": ["r²SCAN DFPT Raman tensors and χ⁽²⁾ with their ground state (12 atoms, 5×5×5 k-mesh, 9×9×9 k-mesh for the density and further k-points of its own for the field's response): 2.9 min on 16 vCPUs (AMD EPYC).", "r²SCAN DFPT Γ-point phonons, permittivity and Born charges with their ground state (12 atoms, 7×7×7 k-mesh, further k-points of its own for the field's response): 70 s on 16 vCPUs (AMD EPYC).", "Together these used 65 vCPU-minutes."]}}